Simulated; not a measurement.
{"formula": "CuCd(SeO3)2", "space_group": "P2_1/c", "property": "the gap in a hybrid made for molecules, with unscreened exchange at long range", "method": {"name": "a long-range corrected hybrid, starting from the crystal as relaxed in r²SCAN", "program": "dft", "settings": {"hybrid": "CAM-B3LYP"}, "run_in": "CAM-B3LYP", "as_run": ["The DFT code calculated the crystal as relaxed in r²SCAN, with no atom moved and in its magnetic order, in CAM-B3LYP, which has 19% exact exchange at short range and 65% at long range, with parameters fitted to molecules."], "in_general": "CAM-B3LYP (Yanai et al., 2004) and LC-ωPBE (Vydrov and Scuseria, 2006) lack a crystal's screening. Spin–orbit coupling and zero-point motion are left out. Allowing for those, in our tests CAM-B3LYP's gaps were 1 to 3 eV too wide in semiconductors and main-group oxides, and LC-ωPBE's 4 to 5, reaching 5 and 7 with partly filled d shells. CAM-B3LYP was within about 1 eV in alkali halides and alkaline-earth fluorides. The DFT code gives the levels and the moments. Our own scripts find the band edges, taking levels between the k-mesh's points from a like hybrid of shorter range."}, "notes": ["The DFT code calculated the crystal as relaxed in r²SCAN, with no atom moved and in its magnetic order, in CAM-B3LYP, which has 19% exact exchange at short range and 65% at long range, with parameters fitted to molecules."], "structure": {"cell": {"a": 7.495, "b": 10.497, "c": 7.285, "beta": 93.77}, "sites": [["Cu", "4e", 0.1842, 0.0837, 0.4755], ["Cd", "4e", 0.241, 0.0466, 0.0173], ["Se", "4e", 0.0657, 0.7217, 0.7471], ["Se", "4e", 0.4437, 0.6044, 0.1962], ["O", "4e", 0.0417, 0.6244, 0.9314], ["O", "4e", 0.0422, 0.6135, 0.5718], ["O", "4e", 0.141, 0.2063, 0.2726], ["O", "4e", 0.2842, 0.0134, 0.7101], ["O", "4e", 0.3678, 0.012, 0.3315], ["O", "4e", 0.4797, 0.633, 0.4236]], "relaxed_in": "r²SCAN", "starting_structure": "a measured one from the Crystallography Open Database"}, "values": {"band_gap_by_CAM-B3LYP_in_eV": 7.22}, "notes_on_the_results": {"notes": ["Band gap (CAM-B3LYP): 7.22 eV, direct. That is in the zone of the magnetic cell, which is twice as large as the crystal's primitive cell and folds its bands. r²SCAN's own gap is 1.74 eV, and direct.", "Moments in CAM-B3LYP: Cu 0.76 (0.68 before) μB, with a net moment of 0.00 μB per formula unit."]}, "run_times": {"this_calculation": ["CAM-B3LYP single point (80 atoms, 4 k-points, spin-polarised): 10 min on 32 vCPUs (AMD EPYC).", "The DFT code, double-range-separated hybrid single point with band energies (80 atoms, 4 k-points, bands at 1 k-point, spin-polarised): 58 min on 32 vCPUs (AMD EPYC).", "Together these used 37 vCPU-hours."]}}